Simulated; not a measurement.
{"formula": "Ag2NiPO4", "space_group": "Pmn2_1", "property": "band gap", "method": {"name": "HSE06, without phonons or spin–orbit coupling", "program": "dft", "known_error": "In our tests HSE06 left no gap in two magnets that are measured to have one of about 1 eV or more."}, "notes": ["The calculation keeps the crystal's symmetry, so it could miss a gap that needs orbitals or charges to order, or atoms to pair.", "The remaining notes are on the crystal's structure and ground state.", "r²SCAN+U can choose the wrong magnetic order, or give one to a crystal that really has none."], "caution": "The crystal's structure or ground state is in some doubt; see the notes after the results.", "values": {"band_gap_eV": 0.0, "sizes_of_the_largest_moments_within_atomic_spheres_μB": {"Ni": 1.65}}, "structure": {"cell": {"a": 6.208, "b": 7.123, "c": 4.735}, "sites": [["Ag", "4b", 0.235, 0.1093, 0], ["Ni", "2a", 0, 0.6579, 0.0077], ["P", "2a", 0, 0.3966, 0.5307], ["O", "2a", 0, 0.4003, 0.8553], ["O", "2a", 0, 0.6007, 0.4193], ["O", "4b", 0.1998, 0.2867, 0.4289]], "relaxed_in": "r²SCAN+U (U = 2.4 eV on Ni)", "starting_structure": "a calculated one from the Alexandria database"}, "ground_state": {"method": "r²SCAN+U", "program": "dft", "energy_above_hull_meV_per_atom": 183, "band_gap_eV": 0.0, "magnetic_order": "antiferromagnetic"}, "notes_on_the_results": {"notes": ["The remaining notes are on the crystal's structure and ground state.", "The crystal comes out as a metal with its U, which suits insulators: a U favours moments, and an order of charges or orbitals that would open a gap can be missed."]}, "run_times": {"this_property": ["HSE06 single point with band energies, 2 runs (32 atoms, 45 k-points, bands at 7 k-points, spin-polarised): 2.3 to 3.5 min each on 32 vCPUs (AMD EPYC).", "PBEsol+U single point, 2 runs (32 atoms, 9 k-points, spin-polarised): 18 to 26 s each on 4 vCPUs (AMD EPYC).", "PBEsol+U search for the lowest filling of the orbitals (32 atoms, 9 k-points, spin-polarised, light settings): 86 s on 4 vCPUs (AMD EPYC).", "Together these used 3.2 vCPU-hours."]}}